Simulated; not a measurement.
{"material": "amorphous SiO₂/largely crystalline HfO₂ with an oxide layer of Th, at 3.6×10¹⁴ cations/cm²", "family": "thinner and thicker dipole layers between amorphous silica and largely crystalline hafnia", "design": {"dopant": "Th", "codopant": null, "share": 50, "cations": 4}, "added_cations_1e14_per_cm2": {"Th": 3.63}, "method": "Learned potentials made this structure. NEP89 quenched the two films, and PET-MAD relaxed them, and then, with every mass set to 25 u, melted the middle of the stack at 5000 K, held it at 3200 K for 4.5 ps, cooled it to 1400 K in 9 ps and then to 100 K, and relaxed it. r²SCAN at 500 eV (PAW, Γ point, dipole correction) then relaxed it for up to 12 steps, towards 0.12 eV/Å. Atoms tagged 0 stayed where the potentials put them, and those tagged 2 moved as one body. The undoped stacks' and crystalline oxides' values were calculated beforehand in the DFT code, with the same PAW files. A threshold shift is the vacuum step of a blank, which is the same stack with a layer of HfO₂, less this stack's. The blank's layer has as many cations as this one. What HSE06 adds to the blank is taken from a blank with eight. No cell was tested for whether bonds still join the silica to the hafnia.", "check_against_measurements": "At this dose the method failed its check. With La, Al and Y, mean shifts from the blank were 0.165 V off, where predicting no shift gives 0.166, though the three came out in the measured order. From the stack with no layer, which wasn't the check's zero, they were 0.05 V off. The measured values were interpolated or scaled from other doses, and the other elements and quantities are unchecked at this one. No measured shift was compared for Th.", "limits": "There is no silicon channel, gate metal or fixed charge, and the layer was put at the interface by hand. The potentials have no explicit long-range electrostatics. PET-MAD's energies favour large dipoles more than r²SCAN's do, so it probably exaggerates differences between layers. The slab's free faces can set its gap. The melt's height is fixed by an assumed volume for each oxide, which the added thickness mostly repeats.", "note": "This is one small glass. Its step scatters from glass to glass by 0.6 to 1.2 V, depending on the layer, so only the mean of many is a prediction. A state's shares are as the DFT code divides it among the atoms, and another division would give other shares.", "zero_of_the_shifts": "The blank only adds HfO₂ to HfO₂, which should shift nothing, yet its vacuum step lies 0.21 ± 0.05 V from that of the stack with no layer, for an unknown cause. So the zero of these shifts is unsure by about that much, and those from the blank were mostly more negative than the measured ones.", "threshold_shift_of_all_cells_V": {"mean": -0.391, "standard_error": 0.071, "cells": 128, "mean_from_the_stack_with_no_layer": -0.178}, "r2SCAN": {"vacuum_step_hafnia_less_silica_eV": -1.372, "slab_gap_eV": 3.804, "highest_filled_state_shares": {"O": 0.95, "Si": 0.0, "Hf": 0.04, "Th": 0.0}, "lowest_empty_state_shares": {"O": 0.4, "Si": 0.0, "Hf": 0.58, "Th": 0.02}, "threshold_shift_V": 0.414, "largest_force_left_eV_per_angstrom": 0.078, "dopants": {"Th": {"effective_coordination_number": 5.43, "oxygen_bond_angstrom": 2.335, "share_of_its_oxygens_on_Si": 0.38, "share_of_its_oxygens_on_Hf": 0.86}}, "Si_O_Si_bridges": 41, "oxygens_on_one_Si": 14, "O_O_bonds": 0}, "structure_from_the_learned_potentials": {"cell_angstrom": [10.5, 10.5, 28.0], "elements": "O O O Si O O Si Si O O O O O O Si O O Si Si O O O Si O O Si Si Si Si O O O Si Si O O O O O O O O O Si O Si O O O O O O Si Si Si O Si O Si O Si O O Si O Si Si O O O O O O O Hf O O O Hf O O O Hf O O O O Hf Hf Hf O Hf Hf Hf O Hf Hf O Hf O Hf Hf O O O Hf Hf O O O O O Hf O O O Hf O O O Hf Hf O Hf O Hf Hf O O O O O O O O O Hf O O O O O O O O Th O Th O O O Th O O Th O", "tags": "001010111011001110000110000011110101011110001100110011000111111100001100212122211211121222112121112111212212211112122212222121111112221122221212111111111111", "positions_angstrom": [[1.993, 1.491, 8.822], [4.124, 2.274, 7.425], [2.013, 8.355, 12.286], [9.264, 4.665, 5.9], [8.434, 0.9, 10.28], [5.684, 2.677, 5.393], [4.857, 10.068, 9.525], [4.29, 5.623, 12.416], [8.892, 3.409, 9.616], [8.797, 4.752, 7.455], [4.144, 9.59, 13.223], [1.443, 5.756, 9.541], [2.145, 7.383, 7.885], [10.11, 0.345, 8.577], [5.831, 5.619, 10.021], [10.097, 7.045, 12.278], [3.248, 3.642, 9.687], [0.971, 0.713, 7.814], [4.201, 2.12, 5.819], [4.209, 0.537, 5.457], [8.827, 8.846, 5.91], [5.571, 5.1, 11.548], [8.72, 10.275, 9.179], [0.707, 1.694, 6.532], [6.186, 9.282, 5.89], [2.077, 8.446, 6.652], [9.853, 7.606, 6.22], [4.667, 9.713, 6.278], [5.825, 1.655, 11.397], [6.137, 9.203, 9.94], [4.284, 4.887, 13.856], [6.535, 4.568, 9.014], [0.854, 7.152, 8.85], [7.997, 3.75, 15.251], [7.365, 2.613, 7.524], [2.874, 5.213, 11.667], [4.688, 10.034, 7.866], [3.719, 9.346, 10.515], [4.286, 5.99, 9.528], [0.66, 8.18, 10.098], [6.373, 0.314, 12.065], [10.065, 7.369, 7.846], [2.804, 2.816, 5.246], [7.881, 3.848, 8.442], [5.067, 1.13, 10.013], [8.606, 2.4, 10.863], [1.689, 9.894, 7.257], [1.978, 3.761, 7.523], [7.842, 4.933, 14.162], [6.916, 6.813, 10.119], [3.549, 8.567, 5.977], [7.71, 10.076, 7.913], [3.58, 8.651, 12.008], [2.906, 5.201, 10.019], [2.926, 2.761, 8.392], [8.186, 3.61, 5.227], [1.425, 3.113, 6.138], [7.294, 8.225, 12.326], [9.83, 10.011, 13.928], [8.634, 8.88, 10.036], [7.244, 8.301, 10.674], [0.372, 0.641, 14.586], [7.063, 2.708, 11.268], [0.486, 8.286, 11.723], [9.304, 6.249, 5.484], [7.235, 2.443, 5.902], [7.643, 9.903, 6.303], [7.726, 0.898, 5.611], [8.443, 4.379, 16.714], [4.866, 2.4, 12.448], [0.268, 4.088, 5.567], [0.856, 7.983, 5.669], [8.206, 4.869, 22.72], [8.022, 8.557, 17.21], [1.662, 3.117, 22.344], [6.558, 3.003, 15.316], [8.204, 1.37, 22.716], [0.19, 10.118, 20.959], [9.576, 8.367, 21.245], [8.267, 1.52, 17.016], [9.279, 1.364, 19.245], [0.188, 3.119, 20.957], [6.363, 9.867, 13.748], [6.483, 2.939, 18.314], [4.221, 2.564, 16.442], [2.913, 10.124, 20.761], [6.345, 8.269, 15.099], [1.662, 10.118, 22.346], [1.662, 6.616, 22.34], [6.913, 6.617, 22.348], [3.974, 1.288, 19.046], [3.071, 10.023, 18.506], [4.328, 8.369, 21.242], [6.026, 8.499, 17.059], [2.956, 8.37, 22.712], [8.427, 10.164, 18.509], [0.354, 8.444, 16.762], [1.238, 3.133, 15.82], [6.909, 3.117, 22.345], [8.284, 10.416, 14.071], [8.428, 3.128, 18.604], [10.328, 1.57, 16.493], [0.514, 1.368, 22.772], [6.422, 6.778, 17.999], [2.957, 4.867, 22.711], [9.576, 1.368, 21.245], [6.079, 1.644, 16.928], [5.765, 8.371, 22.773], [5.438, 3.116, 20.955], [10.313, 9.642, 12.406], [10.097, 10.199, 17.25], [1.94, 0.828, 17.295], [4.616, 2.959, 14.283], [2.915, 6.619, 20.757], [1.726, 8.311, 18.313], [5.441, 6.619, 20.958], [4.324, 1.367, 21.245], [0.515, 4.87, 22.77], [4.37, 7.248, 12.288], [8.164, 10.118, 20.761], [6.912, 10.118, 22.345], [9.574, 4.868, 21.245], [8.207, 8.368, 22.718], [8.338, 6.775, 18.486], [0.516, 8.365, 22.771], [0.118, 4.792, 16.628], [2.958, 6.645, 18.753], [5.406, 0.718, 14.946], [1.889, 8.749, 15.603], [4.187, 9.69, 16.875], [4.22, 8.255, 19.034], [8.163, 6.618, 20.762], [0.191, 6.617, 20.951], [5.764, 4.868, 22.769], [3.947, 4.912, 19.066], [9.893, 8.598, 14.815], [4.327, 4.867, 21.241], [5.762, 1.367, 22.771], [2.91, 3.113, 20.758], [2.955, 1.369, 22.72], [9.172, 4.982, 19.117], [8.16, 3.121, 20.761], [9.865, 6.686, 16.987], [5.443, 10.119, 20.952], [1.823, 5.385, 17.59], [0.682, 3.244, 13.614], [0.012, 3.08, 17.857], [8.606, 6.933, 13.877], [9.359, 8.394, 19.196], [6.454, 10.368, 17.974], [9.75, 2.632, 11.99], [2.974, 0.031, 15.044], [0.064, 5.208, 14.645], [9.283, 2.756, 14.938], [2.814, 3.067, 18.134], [2.765, 2.161, 13.996]]}, "structure_after_r2SCAN": {"cell_angstrom": [10.5, 10.5, 28.0], "elements": "O O O Si O O Si Si O O O O O O Si O O Si Si O O O Si O O Si Si Si Si O O O Si Si O O O O O O O O O Si O Si O O O O O O Si Si Si O Si O Si O Si O O Si O Si Si O O O O O O O Hf O O O Hf O O O Hf O O O O Hf Hf Hf O Hf Hf Hf O Hf Hf O Hf O Hf Hf O O O Hf Hf O O O O O Hf O O O Hf O O O Hf Hf O Hf O Hf Hf O O O O O O O O O Hf O O O O O O O O Th O Th O O O Th O O Th O", "tags": "001010111011001110000110000011110101011110001100110011000111111100001100212122211211121222112121112111212212211112122212222121111112221122221212111111111111", "positions_angstrom": [[1.993, 1.491, 8.822], [4.124, 2.274, 7.425], [1.903, 8.537, 12.265], [9.264, 4.665, 5.9], [8.36, 0.892, 10.249], [5.684, 2.677, 5.393], [4.814, 10.102, 9.49], [4.208, 5.69, 12.353], [8.896, 3.399, 9.598], [8.797, 4.752, 7.455], [4.057, 9.682, 13.036], [1.398, 5.743, 9.519], [2.145, 7.383, 7.885], [10.11, 0.345, 8.577], [5.799, 5.647, 9.978], [10.047, 7.136, 12.146], [3.233, 3.645, 9.685], [0.971, 0.713, 7.814], [4.201, 2.12, 5.819], [4.209, 0.537, 5.457], [8.827, 8.846, 5.91], [5.503, 5.171, 11.509], [8.714, 10.273, 9.168], [0.707, 1.694, 6.532], [6.186, 9.282, 5.89], [2.077, 8.446, 6.652], [9.853, 7.606, 6.22], [4.667, 9.713, 6.278], [5.702, 1.751, 11.268], [6.09, 9.251, 9.937], [4.169, 4.985, 13.8], [6.539, 4.59, 9.0], [0.854, 7.152, 8.85], [7.789, 3.811, 14.94], [7.365, 2.613, 7.524], [2.804, 5.237, 11.608], [4.688, 10.034, 7.866], [3.625, 9.37, 10.389], [4.25, 5.989, 9.456], [0.686, 8.244, 10.032], [6.211, 0.416, 11.958], [10.065, 7.369, 7.846], [2.804, 2.816, 5.246], [7.881, 3.848, 8.442], [4.972, 1.186, 9.895], [8.526, 2.388, 10.817], [1.689, 9.894, 7.257], [1.978, 3.761, 7.523], [7.659, 4.935, 13.8], [6.866, 6.853, 10.075], [3.549, 8.567, 5.977], [7.71, 10.076, 7.913], [3.472, 8.712, 11.88], [2.88, 5.208, 9.964], [2.926, 2.761, 8.392], [8.186, 3.61, 5.227], [1.425, 3.113, 6.138], [7.209, 8.308, 12.287], [9.649, 10.152, 13.709], [8.609, 8.873, 10.014], [7.195, 8.336, 10.643], [0.219, 0.755, 14.364], [6.984, 2.755, 11.162], [0.398, 8.399, 11.628], [9.304, 6.249, 5.484], [7.235, 2.443, 5.902], [7.643, 9.903, 6.303], [7.726, 0.898, 5.611], [8.14, 4.504, 16.401], [4.7, 2.553, 12.222], [0.268, 4.088, 5.567], [0.856, 7.983, 5.669], [7.879, 5.023, 22.377], [7.634, 8.677, 16.968], [1.335, 3.27, 22.001], [6.372, 3.048, 15.032], [7.877, 1.524, 22.373], [-0.136, 10.272, 20.616], [9.25, 8.521, 20.902], [7.977, 1.609, 16.729], [9.01, 1.501, 18.91], [-0.138, 3.273, 20.614], [6.227, 9.958, 13.625], [6.197, 3.076, 18.012], [3.993, 2.721, 16.193], [2.587, 10.278, 20.418], [5.882, 8.444, 14.968], [1.336, 10.272, 22.004], [1.336, 6.77, 21.997], [6.587, 6.771, 22.005], [3.651, 1.452, 18.738], [2.713, 10.203, 18.207], [4.002, 8.523, 20.9], [5.632, 8.635, 16.901], [2.63, 8.523, 22.37], [8.127, 10.296, 18.199], [0.067, 8.527, 16.561], [1.1, 3.361, 15.609], [6.583, 3.271, 22.002], [8.128, 10.608, 13.903], [8.127, 3.262, 18.273], [10.099, 1.658, 16.247], [0.187, 1.522, 22.43], [6.078, 6.867, 17.75], [2.63, 5.021, 22.368], [9.25, 1.522, 20.902], [5.808, 1.726, 16.676], [5.439, 8.525, 22.43], [5.112, 3.27, 20.612], [10.18, 9.774, 12.206], [9.787, 10.286, 16.935], [1.6, 1.004, 17.024], [4.455, 3.015, 14.089], [2.588, 6.773, 20.414], [1.406, 8.49, 18.141], [5.114, 6.773, 20.615], [3.997, 1.521, 20.902], [0.189, 5.024, 22.427], [4.233, 7.306, 12.173], [7.838, 10.272, 20.419], [6.585, 10.272, 22.002], [9.248, 5.022, 20.902], [7.88, 8.522, 22.375], [7.993, 6.904, 18.158], [0.189, 8.519, 22.428], [-0.189, 4.911, 16.369], [2.662, 6.814, 18.417], [5.171, 0.867, 14.704], [1.665, 8.81, 15.484], [3.893, 9.964, 16.62], [3.943, 8.427, 18.669], [7.836, 6.772, 20.419], [-0.136, 6.771, 20.608], [5.438, 5.021, 22.427], [3.626, 5.08, 18.732], [9.714, 8.746, 14.583], [4.001, 5.021, 20.898], [5.436, 1.521, 22.428], [2.583, 3.267, 20.415], [2.629, 1.523, 22.378], [8.904, 5.13, 18.759], [7.834, 3.275, 20.418], [9.454, 6.815, 16.552], [5.116, 10.273, 20.609], [1.447, 5.622, 17.322], [0.626, 3.373, 13.408], [-0.277, 3.209, 17.552], [8.592, 6.899, 13.764], [9.098, 8.509, 18.842], [6.148, 10.508, 17.772], [9.662, 2.592, 11.939], [2.742, 0.052, 14.729], [-0.157, 5.362, 14.385], [9.157, 2.904, 14.745], [2.536, 3.232, 17.799], [2.586, 2.205, 13.772]]}, "run_times": ["melt and quench of 2 cells with the learned potential PET-MAD, 64 runs (156 atoms): 2,173 to 4,870 s each on 4 vCPUs (AMD EPYC, Intel Xeon).", "r²SCAN relaxation, 128 runs (156 atoms): 116 to 802 s each on 16 vCPUs (AMD EPYC, Intel Xeon).", "HSE06 single point, 4 runs (156 atoms): 356 to 681 s each on 16 vCPUs (AMD EPYC, Intel Xeon)."]}